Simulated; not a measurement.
{"formula": "Mn5Co6Ga", "space_group": "Cmmm", "property": "magnetic ground state among collinear orders", "method": {"name": "r²SCAN", "program": "dft", "known_error": "On metals of V to Ni other than oxides and halides in our tests, it told rightly whether a magnet has a net moment or is an antiferromagnet in 82 of 96, made strong magnets' net moments 14% too large on average, and gave moments to 13 of 22 that have no magnetic order. Its competing phases and elements may have used any of our builds. Put on one zero, their energies agreed within 0.13 meV per atom in nine of ten, but about one magnetic run in fifty ended in another state."}, "notes": ["The moments are spins alone, and a site's is that within a sphere whose radius is about 0.4 of its atom's shortest bond.", "A label such as Mn1 counts that element's sites, in the structure's order.", "The polarisation is averaged over about 0.1 eV.", "Moments that are too large can reverse the polarisation's sign, as they do in iron.", "r²SCAN puts the magnetic metals Cr, Fe and Co too low in energy beside many of their compounds, so one that has been made can seem unstable, most of all where that element is among its competing phases.", "In our tests r²SCAN made most magnetic metals' net moments too large, a few by over half. A weak moment can be several times too large, and even a large one may not be real.", "r²SCAN's large moments on Mn made several metals' volumes over 5% too large in our tests."], "caution": "Some of these results are doubtful; see the notes after them.", "structure": {"cell": {"a": 4.006, "b": 12.036, "c": 5.69}, "sites": [["Mn", "2a", 0, 0, 0], ["Mn", "4i", 0, 0.333, 0], ["Mn", "4j", 0, 0.3352, 0.5], ["Co", "4l", 0, 0.5, 0.2423], ["Co", "8n", 0, 0.1683, 0.2476], ["Ga", "2d", 0, 0, 0.5]], "relaxed_in": "r²SCAN", "starting_structure": "a calculated one from the Alexandria database"}, "values": {"magnetic_order": "ferromagnetic", "kind_of_order_is_decided_in_this_method": true, "net_moment_μB_per_formula_unit": 20.05, "magnetisation_T": 1.7, "site_moments_μB": {"Mn1": 2.95, "Mn2": 2.9, "Mn3": 3.02, "Co1": 0.85, "Co2": 1.13, "Ga": -0.1}, "spin_polarisation_at_fermi_level_percent": 84, "list_of_orders": [{"order": "parallel spins", "energy_meV_per_magnetic_atom": 0}, {"order": "spins opposed in none of the Co1–Mn1 pairs at 2.43 Å, all of the Co2–Mn2 pairs at 2.43 Å and 1/3 of the Co2–Mn3 pairs at 2.47 Å (1.3 μB on Co)", "energy_meV_per_magnetic_atom": 47}, {"order": "spins opposed in all of the Co1–Mn1 pairs at 2.43 Å, none of the Co2–Mn2 pairs at 2.43 Å and none of the Co2–Mn3 pairs at 2.47 Å (1.3 μB on Co)", "energy_meV_per_magnetic_atom": 56}]}, "ground_state": {"method": "r²SCAN", "program": "dft", "energy_above_hull_meV_per_atom": 53}, "notes_on_the_results": {"notes": ["By their coarse meshes of k-points, the list's energies can be several meV off.", "This is the lowest state found from 35 collinear starts. The list's distances and energies, per Mn or Co atom, are from rougher runs with fewer k-points, on the structure relaxed from parallel spins. With the two compared states relaxed and with the full k-points, the best other state lies 32 meV per Mn or Co atom higher. The list leaves out further states, from +80 up.", "The best other state, which lay at +47 meV per Mn or Co atom in the rougher runs, has relaxed into a structure that differs from the ground state's by a strain of up to 3.4% and shifts of up to 0.04 Å. A start with parallel spins that is relaxed from there reaches no clearly lower form.", "The minority spin has a gap of 0.94 eV, with the Fermi level within 0.05 eV of its lower edge."]}}